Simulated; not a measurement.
{"formula": "BaGeS3", "space_group": "P2_1/c", "property": "surface energy and band edges", "of": {"face": "(1 0 0)", "terminations": ["S, with Ba at 0.59 Å beneath it as cut", "S, with Ba at 0.56 Å beneath it as cut"]}, "method": {"name": "r²SCAN+rVV10 on a slab, with HSE06 for the band edges that are marked so", "program": "dft", "known_error": "In our tests on ten faces, ionisation energies were on average 0.4 eV off in HSE06 and 0.8 in r²SCAN, and up to 1.1 and 1.7 too low (MgO), and seven faces' affinities 0.3 and 0.4 eV off on average, and up to 0.9 and 1.2; the surface energy is untested."}, "notes": ["The band edges are the crystal's own, and leave out the face's states in the gap, which either side may hold.", "The cut breaks 5.2 Ba–S (3.11 to 3.12 Å) bonds per nm², besides 5.2 Ba–S (4.00 to 4.05 Å) contacts, for the two new faces together.", "The slab's two sides differ, so its energy and stress are their means, and any pair of numbers is in the order of the terminations.", "The slab is bare and stoichiometric. A learned potential (PET-OMat) chose its cut and starting positions, from which r²SCAN+rVV10 relaxed it, with its middle held. A reconstruction may have been missed.", "The remaining notes are on the crystal's structure and ground state.", "The gap in r²SCAN+rVV10 is typically 20 to 30% too narrow, by our tests."], "values": {"mean_surface_energy_J_per_m2": 0.37, "ionisation_energy_eV": [5.65, 5.66], "electron_affinity_eV": [2.92, 2.93], "ionisation_energy_hse06_eV": [6.06, 6.07], "electron_affinity_hse06_eV": [2.6, 2.61], "filled_surface_states_above_valence_top_eV": 0.21, "mean_tensile_surface_stress_averaged_over_directions_N_per_m": 0.5, "outer_atoms_move_out_from_slab_middle_A": [{"S": 0.09}, {"S": 0.11}]}, "structure": {"cell": {"a": 15.248, "b": 5.764, "c": 13.397, "beta": 115.77}, "sites": [["Ba", "4e", 0.1365, 0.241, 0.106], ["Ba", "4e", 0.363, 0.7472, 0.4696], ["Ge", "4e", 0.0751, 0.6547, 0.3064], ["Ge", "4e", 0.4253, 0.1572, 0.7328], ["S", "4e", 0.0773, 0.2413, 0.8154], ["S", "4e", 0.1026, 0.7495, 0.4746], ["S", "4e", 0.1793, 0.7389, 0.2418], ["S", "4e", 0.3219, 0.2436, 0.5651], ["S", "4e", 0.3984, 0.2503, 0.8744], ["S", "4e", 0.4222, 0.7388, 0.2378]], "relaxed_in": "r²SCAN+rVV10", "starting_structure": "a calculated one from the Materials Project", "slab": {"atoms": 80, "thickness_A": 27.5, "surface_cell": {"a": 5.76, "b": 13.4, "gamma": 90.0}}}, "ground_state": {"method": "r²SCAN+rVV10", "program": "dft", "energy_above_hull_meV_per_atom": 0, "magnetic_order": "none"}, "run_times": {"this_property": ["The learned potential PET-OMat, first guess at the structure, which DFT may not use (40 atoms): 9 s on 4 vCPUs (Intel Xeon).", "The learned potential PET-OMat, screening and relaxations of candidate slabs, 3 runs (at most 128 atoms): from 1.8 min (1 face) to 18 min (14 faces) on 16 vCPUs (AMD EPYC), summing to 22 min.", "r²SCAN+rVV10 single point, 9 runs: from 7 s (40 atoms, 16 k-points) to 61 s (80 atoms, 8 k-points, cell with vacuum) on 16 vCPUs (AMD EPYC), summing to 4.8 min.", "r²SCAN+rVV10 single point, 4 runs (40 atoms): from 26 s (16 k-points) to 62 s (8 k-points, cell with vacuum) on 4 vCPUs, summing to 3.1 min.", "r²SCAN+rVV10 relaxation in a fixed cell (40 atoms, 6 k-points, cell with vacuum, 5 steps): 1.8 min on 4 vCPUs (Intel Xeon Platinum 8375C).", "r²SCAN+rVV10 relaxation in a fixed cell, 5 runs (6 k-points, cell with vacuum): from 44 s (40 atoms, 9 steps) to 94 s (80 atoms, 8 steps) on 16 vCPUs (AMD EPYC), summing to 5.9 min.", "r²SCAN+rVV10 single point with band energies, 4 runs: from 16 s (40 atoms, 12 k-points, bands at 1 k-point) to 2.5 min (80 atoms, 8 k-points, bands at 18 k-points, cell with vacuum) on 16 vCPUs (AMD EPYC), summing to 7.5 min.", "HSE06 single point with band energies (40 atoms, 9 k-points, bands at 4 k-points): 36 s on 32 vCPUs (AMD EPYC).", "HSE06 single point, 3 runs (40 atoms, 3 k-points, cell with vacuum): 44 to 59 s each on 16 vCPUs (AMD EPYC), summing to 2.6 min.", "Together these used 12 vCPU-hours.", "These runs were for 3 cuts of its faces together."]}}